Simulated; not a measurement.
{"step": "CH3C(CH3)NCCHN* → CH3C(CH2)NCCHN* + H*", "face": "CoSi₂(110)", "about": "Part of a network of reactions for the thermal atomic layer deposition of CoSi2 on itself. The slab was cut from the crystal at rev-vdW-DF2's lattice (a = 5.349 Å), and is 7.6 Å thick, with its lowest 60% of atoms held and Co and Si outermost. In rev-vdW-DF2 its surface energy is 16% above that of the lowest face that was tried, (111), at chemical potentials midway between those of the film's equilibria with its two neighbouring solids. In rev-vdW-DF2's tests of this slab with Cl, CO and an adatom, a finer k-mesh than the energies' moved an energy of adsorption by up to 0.03 eV (1.8%), a wider cell (where the site was the same) by 0.02 eV (1.3%), and more held layers by 0.03 eV (1.8%), where the percentages are of those energies' mean size.", "method": "Plane-wave PAW DFT in our DFT code. rev-vdW-DF2 made the structures and vibrations, from starts that learned potentials proposed, and r²SCAN+rVV10, optB88-vdW and RPBE are single points on those structures. optB88-vdW is close kin to rev-vdW-DF2, so their agreement shows little, and RPBE has no dispersion, so it binds large fragments too weakly. A star marks what is adsorbed. Each fragment is alone in its cell on a clean face, where a film that grows is crowded and rough. Energies are electronic, with no zero-point energy unless they say so. The slab is Co30Si60, with its lowest 54 atoms held, in a cell of 1.21 nm² by 25 Å, with a dipole correction. Its k-mesh is 2×2 shifted for structures and 3×3 shifted for energies, which are extrapolated from a Gaussian smearing of 0.2 eV. Each energy had a search for lower electronic states. rev-vdW-DF2's also tested for a magnet, and the other methods have spin only where it found one. Wavenumbers are with the slab held still, so by the reduced mass the stretch of a bond to one of its atoms is too low, by up to about half where that atom is much the lighter. Reactants and products are each at their lowest found, and apart, from runs that aren't among those timed here. Atoms count as bonded within 1.22 times the sum of their covalent radii plus 0.1 Å, and hollows of different stacking aren't told apart.", "search": "The learned potential PET-MAD began 18 scans and 40 guesses with the bonds half made, and refined the lowest, which it also tried at 24 other places. Another learned potential climbed from 32 copies of the lowest tops. DFT tried 4 of the lowest paths, and a lower one may exist. Moves between sites and conformers are taken to be faster than the step. One calculator jumped between all these structures, which is the likely cause of any warning on its trajectory's energy.", "known_errors": ["Against 15 barriers of small molecules on Ru, Rh, Ir and NiAl, derived from measurements (three are those of functionals that match molecular beams, one of them RPBE), the mean absolute error was 0.41 eV (46% of the mean size) in rev-vdW-DF2, 0.50 (55%) in r²SCAN+rVV10, 0.35 (39%) in optB88-vdW and 0.16 (18%) in RPBE. On average rev-vdW-DF2 put the 7 from the gas 0.56 eV (77%) too low, the 5 splittings on the surface 0.29 eV (31%) too low and the 3 recombinations 0.28 eV (22%) too high. In rev-vdW-DF2, 29 differences between them of over 0.2 eV (0.87 on average) were 58% off, and 86% had the right sign. So rev-vdW-DF2 missed our pass mark (0.2 eV and 25%, with differences under 50% off and 85% right in sign). RPBE met it. Trends between faces are barely tested. No measured case had a halogen, a precursor or a large ligand, or was on Mo or a silicide.", "A random 162 steps were searched again on PET-MAD alone, about three times as hard and from another seed. In rev-vdW-DF2 its top was over 0.1 eV lower (about 14% of a typical barrier) in 24, and that much higher in 11. Only 10 of the lower ones were converged saddles that lead to the products, and those were at most 0.5 eV lower.", "As a test of the program alone, VASP made r²SCAN+rVV10 single points on the same structures for 1099 steps of smaller fragments without spin. Its barriers differed from our DFT code's by a mean 0.004 eV (0.6% of their mean size), and by at most 0.03."], "outcome": "The top is a saddle that was converged on DFT's forces, with a negative curvature along its mode. DFT relaxations from its two sides gave the structures before and after it. Those could stop at 0.05 eV/Å, so either may be a shelf and no true minimum.", "top_above_the_reactants_eV": {"rev-vdW-DF2": 1.02, "r²SCAN+rVV10": 1.03, "optB88-vdW": 1.04, "RPBE": 1.33, "range": "0.31 eV, 28% of their mean size (0.02 eV without RPBE)"}, "reaction_energy_eV": {"rev-vdW-DF2": 0.33, "r²SCAN+rVV10": 0.14, "optB88-vdW": 0.42, "RPBE": 0.58, "range": "0.44 eV, 120% of their mean size (0.28 eV without RPBE)", "signs": "agree"}, "rates": {"about": "By transition-state theory, at kT/h over the highest in free energy of the top and the two sides, with no tunnelling, diffusion or count of equivalent paths. Where two fragments meet, a constant is per site, and is to be multiplied by both coverages. The adsorbate's atoms vibrate harmonically on a rigid slab, with imaginary modes and those under 50 cm⁻¹ raised to that, which understates the entropy of what is loosely bound.", "°C": [200, 300, 400], "forward": {"rev-vdW-DF2_zero_point_change_to_the_top_eV": -0.14, "rev-vdW-DF2_prefactor_over_the_top_at_300_°C_per_s": "5.6e+11", "log10_rate_constant_per_s": {"rev-vdW-DF2": [2.3, 4.0, 5.2], "r²SCAN+rVV10": [2.3, 3.9, 5.1], "optB88-vdW": [2.2, 3.9, 5.1], "RPBE": [-0.9, 1.3, 2.9], "range": [3.2, 2.7, 2.3], "range_without_RPBE": [0.1, 0.1, 0.1]}}, "backward": {"rev-vdW-DF2_zero_point_change_to_the_top_eV": 0.0, "rev-vdW-DF2_prefactor_over_the_top_at_300_°C_per_s": "1.3e+13", "log10_rate_constant_per_s": {"rev-vdW-DF2": [5.6, 6.9, 7.9], "r²SCAN+rVV10": [3.6, 5.3, 6.5], "optB88-vdW": [6.4, 7.6, 8.5], "RPBE": [5.0, 6.5, 7.5], "range": [2.8, 2.3, 2.0], "range_without_RPBE": [2.8, 2.3, 2.0]}}}, "in_rev-vdW-DF2": {"apart": {"CH3C(CH3)NCCHN*": "N to 1 Co; C to 1 Co and 1 Si; N to 1 Co and 1 Si", "CH3C(CH2)NCCHN*": "C to 1 Co and 1 Si (×2); H to 1 Co; N to 2 Si", "H*": "H to 1 Co and 1 Si"}, "along_the_path": {"before": {"eV_against_the_top_on_the_structures_mesh": -0.69, "parting_C1–H4_Å": 1.11, "bonded": "N to 1 Si; C to 1 Si; N to 1 Co and 1 Si"}, "top": {"eV_against_the_top_on_the_structures_mesh": 0.0, "parting_C1–H4_Å": 1.63, "bonded": "C to 1 Co; H to 1 Co and 1 Si; N to 1 Si; C to 1 Si; N to 1 Co and 1 Si"}, "after": {"eV_against_the_top_on_the_structures_mesh": -0.17, "parting_C1–H4_Å": 2.16, "bonded": "C to 1 Co; H to 1 Co and 1 Si; N to 1 Si; C to 1 Si; N to 1 Co and 1 Si"}}, "at_the_top": {"bonds_to_the_slab_Å": {"C1–Co(s)": [2.21], "H4–Co(s)": [1.56], "H4–Si(s)": [1.79], "N10–Si(s)": [1.86], "C11–Si(s)": [1.88], "N14–Si(s)": [1.75], "N14–Co(s)": [1.93]}, "own_bonds_Å": {"C1–C5": 1.46, "C5–C6": 1.49, "C5–N10": 1.31, "N10–C11": 1.42, "C11–C12": 1.38, "C12–N14": 1.35}, "bader_charge_e": -2.4, "bader_charges_e": {"C1": -0.17, "C5": 0.59, "C6": 0.02, "N10": -1.48, "C11": -0.36, "C12": 0.47, "N14": -1.51}, "work_function_eV": {"clean": 5.09, "with_it": 4.2}, "d_band_centre_of_the_bonded_atoms_when_clean_eV": -1.17, "largest_move_of_a_slab_atom_Å": 0.23, "wavenumbers_cm-1": "641i 63 95 154 210 225 255 299 316 383 400 449 470 509 521 558 614 747 801 828 853 901 976 1013 1042 1129 1215 1272 1279 1349 1397 1408 1418 1425 1532 1675 2935 2958 2968 2994 3028 3037", "structure_Å": "C1 0.00 0.00 2.30; H2 0.14 -0.84 3.00; H3 -1.06 0.29 2.29; H4 0.94 -0.65 1.14; C5 0.91 1.11 2.55; C6 1.75 1.20 3.78; H7 1.14 1.56 4.63; H8 2.12 0.20 4.05; H9 2.59 1.89 3.64; N10 1.05 2.00 1.59; C11 1.97 3.06 1.46; C12 1.58 4.35 1.75; H13 0.68 4.54 2.35; N14 2.26 5.41 1.25; Co(s) -0.22 -0.40 0.14; Si(s) 1.74 -1.71 -0.05; Si(s) 0.24 1.87 -0.08; Si(s) 3.12 2.86 -0.01; Co(s) 3.69 5.12 -0.01; Si(s) 1.75 6.59 0.06"}}, "run_times": ["a search for a fragment's poses with the learned potential PET-MAD (104 atoms): 1,589 s on 16 vCPUs (AMD EPYC).", "a search for a step's saddles with the learned potential PET-MAD (104 atoms): 1,893 s on 16 vCPUs (AMD EPYC).", "rev-vdW-DF2 search for a saddle and its ends in our DFT code, with the learned potential PET-MAD choosing the steps, 2 runs (104 atoms): 596 to 1,018 s each on 16 vCPUs (AMD EPYC).", "rev-vdW-DF2 relaxation of a slab in our DFT code (90 atoms): 25 s on 16 vCPUs (AMD EPYC).", "rev-vdW-DF2 single point on a slab in our DFT code, with a search for lower electronic states, 3 runs (90 to 104 atoms): 59 to 486 s each on 16 vCPUs (AMD EPYC, Intel Xeon).", "r²SCAN+rVV10 single point on a slab in our DFT code, with a search for lower electronic states, 2 runs (90 to 104 atoms): 132 to 1,839 s each on 16 vCPUs (AMD EPYC, Intel Xeon).", "optB88-vdW single point on a slab in our DFT code, with a search for lower electronic states, 2 runs (90 to 104 atoms): 104 to 154 s each on 16 vCPUs (Intel Xeon).", "RPBE single point on a slab in our DFT code, with a search for lower electronic states, 2 runs (90 to 104 atoms): 37 to 38 s each on 16 vCPUs (AMD EPYC).", "searches for saddles and their ends with a learned potential, and not DFT (104 atoms): 31 s on one shared H100.", "rev-vdW-DF2 force constants of an adsorbate by finite differences in our DFT code, 3 runs (104 atoms): 617 to 1,255 s each on 16 vCPUs (Intel Xeon)."]}